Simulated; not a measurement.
{"formula": "FePt5", "space_group": "P4/mmm", "property": "magnetic moments under pressure", "method": {"name": "r²SCAN, from cells of slightly less and more volume with the shape and atoms relaxed, at 0 K", "program": "dft", "known_error": "In our tests of r²SCAN on three strongly magnetic metals, the net moment's fall with pressure was within 12% of the measured one in two of them, but three times too small in YFe₂, and in 29 crystals whose d ln m/d ln V was 1 or more, another meta-GGA found no magnetic order in half, and typically differed by a factor of two in the rest."}, "notes": ["The values leave out spin–orbit coupling.", "The remaining notes are on the crystal's structure and ground state.", "r²SCAN puts the magnetic metals Cr, Fe and Co too low in energy beside many of their compounds, so one that has been made can seem unstable, most of all where that element is among its competing phases.", "r²SCAN can give a metal moments that are too large, or that the real one lacks, and can choose the wrong order."], "caution": "The crystal's structure or ground state is in some doubt; see the notes after the results.", "values": {"log_moment_slope_with_log_volume": 1.82, "hydrostatic_bulk_modulus_GPa": 248}, "structure": {"cell": {"a": 2.749, "c": 11.801}, "sites": [["Fe", "1a", 0, 0, 0], ["Pt", "1d", 0.5, 0.5, 0.5], ["Pt", "2g", 0, 0, 0.3294], ["Pt", "2h", 0.5, 0.5, 0.1533]], "relaxed_in": "r²SCAN", "starting_structure": "a calculated one from the Alexandria database"}, "ground_state": {"method": "r²SCAN", "program": "dft", "energy_above_hull_meV_per_atom": 78, "magnetic_order": "ferromagnetic", "kind_of_order_is_decided_in_this_method": false}, "notes_on_the_results": {"notes": ["With 2% less and more volume (steps of 0.02 in ln V), and the shape and atoms relaxed, in the same magnetic order, the pressure changes by +5.21 and −4.71 GPa, which is a bulk modulus of 248 GPa. Each 1% of volume changes a by 0.34% and c by 0.32%.", "The integral of the spin density's size, which is 0.87 μB per atom, changes by −4.18% when squeezed and by +3.09% when stretched, so d ln m/d ln V is 1.82. The net moment changes by −0.200 and +0.144 μB per formula unit.", "The remaining notes are on the crystal's structure and ground state.", "The crystal lies 78 meV per atom above another structure of this formula, one from OQMD in space group Cmmm.", "The magnetic order is undecided, since the lowest states are too close to rank with confidence."]}, "run_times": {"this_property": ["r²SCAN relaxation in a fixed cell, 7 runs (6 atoms, 972 k-points, spin-polarised): from 16 s (2 steps) to 19 s (3 steps) on 16 vCPUs (AMD EPYC), summing to 2.0 min."]}}